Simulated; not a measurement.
{"reaction": "TaI4 → TaI3 + I", "what": "Loss of I from tantalum tetraiodide as a radical, in the gas", "about": "Each species is calculated as one uncharged molecule in vacuum, in its lowest form found, whatever its form in a real solid, liquid or vapour. Molecules are chosen to fill series, and some have never been made.", "series": ["Loss of I from MI4 as a radical, in the gas", "Loss of X from TaX4 as a radical, in the gas", "Loss of I from TaIₙ as a radical, in the gas"], "method": {"program": "The DFT code, in Gaussian basis sets, with all electrons and scalar relativity (X2C).", "structures": "Shapes, conformers and spins were searched with the learned potential OrbMol-v2. The lowest few of each spin were then relaxed in PBE0-D3(BJ), which also gave the harmonic vibrations. That used x2c-TZVPPall on C and H, and the energies' basis on other atoms.", "energies": "Single points on those structures, each with a search for lower electronic states, in x2c-TZVPPall (quadruple zeta from K on) with added diffuse functions, and with no counterpoise correction. Open shells are unrestricted, and so is a singlet where that lowers it. Each species has the spin that is lowest in ωB97M-V, which is the main method. ωB97M(2) is a double hybrid. Its second-order term can fail badly for a partly filled d shell, above all in the first row.", "CCSD(T)": "On restricted Hartree–Fock orbitals, in x2c-TZVPPall, plus MP2's change on going to x2c-QZVPPall with added diffuse functions. Hf to Hg instead have cc-pwCVTZ-PP and cc-pwCVQZ-PP, with core potentials. The valence is correlated, with any shells just under it, and the rest is frozen. It isn't extrapolated to a complete basis.", "thermal_terms": "An ideal gas at 1 bar, of rigid rotors with PBE0-D3(BJ)'s unscaled harmonic vibrations. The entropy of modes under about 100 cm⁻¹ is damped by Grimme's formula. Only one conformer counts, so entropies and free energies of floppy molecules are rough. All the methods share these terms, and the spin–orbit shift.", "charges_and_bond_orders": "Intrinsic charges and spin populations come from the DFT code's own form of intrinsic atomic orbitals, and bond orders are Wiberg–Mayer indices in similar orbitals.", "spin_orbit_coupling": "Its shift is that of self-consistent two-component PBE0, in a triple-zeta basis with spin–orbit core potentials on heavy atoms. A light degenerate radical has its first-order lowering instead, and a free F, Cl or Br atom has its hydride's shift plus that lowering (an atom's from the DFT code's built-in PBE atom)."}, "check_against_measurements": "On 30 measured transition metals' bond enthalpies (nearly all to F, Cl or methyl, and none of them to Zr or Hf), ωB97M-V is off by a mean of 18 kJ/mol (4.8%), and passes the marks that were set beforehand. Its changes between like molecules are 23% off, and 47 of the 49 clear ones have the right sign. The other methods' mean errors are PBE0-D3(BJ) 3.7%, r²SCAN-D4 6.2%, ωB97M(2) 5.3%, CCSD(T) 3.8% on 25. CCSD(T)'s leaves out 1 case with a free Cu atom or opposed spins, withheld by a rule made after this check showed that such values can be far off.", "check_of_the_search": "Of 139 random reactions that were searched again, with 2.5 times the effort and other random starts, 0 of 263 species and 2 of 32 saddles came out over 4 kJ/mol lower. The largest fall in a barrier was 41 kJ/mol (13%). The reaction enthalpies moved by a mean of 0.1 kJ/mol (0.04%). That leaves out 1 whose repeat hadn't ended.", "products_less_reactants": {"enthalpy_at_298_K_kJ_per_mol": {"ωB97M-V": 279.9, "PBE0-D3(BJ)": 301.3, "r²SCAN-D4": 300.9, "ωB97M(2)": 308.3, "CCSD(T)": 302.4}, "agreement": "The 5 values agree on its sign. They span 28 kJ/mol, or 10% of ωB97M-V's.", "its_parts_kJ_per_mol": {"ωB97M-V electronic energy": 315.3, "spin–orbit shift": -33.9, "PBE0-D3(BJ) zero-point energy": -2.2, "heating to 298 K": 0.7}, "PBE0-D3(BJ)_entropy_at_298_K_J_per_mol_K": 149, "ωB97M-V_Gibbs_energy_at_1_bar_kJ_per_mol": {"298 K": 235, "500 K": 204, "700 K": 172}, "D3(BJ)_dispersion's_part_of_PBE0's_value_kJ_per_mol": 14.7}, "the_broken_bond_in_PBE0-D3(BJ)": {"ligand": "I", "distances_Å": {"Ta–I": 2.613}, "bond_order": 1.16, "relaxed_force_constant_N_per_m": 195, "ligand's_intrinsic_charge_e": -0.18, "ligand's_Bader_charge_e": -0.43, "electronic_energy_to_part_the_unrelaxed_fragments_kJ_per_mol": 365, "their_relaxation_afterwards_kJ_per_mol": {"the rest": -30, "the ligand": 0}}, "ceilings_on_the_rate": {"method": "A rough ceiling, as no path was searched: the equilibrium constant, times the rate at which the two products would rejoin if every collision of hard spheres 5 Å across did so, and at most kT/h. A barrier to rejoining, a change of spin or the need to line up makes the real rate lower, perhaps by powers of ten. It's the forward rate alone, in the high-pressure limit, so a small molecule at a reactor's pressure can be far slower, and a surface far faster. The rates aren't checked against measurements, and an error of 10 kJ/mol changes one 8-fold at 300 °C. The methods share their entropies, whose error can be tenfold too, and isn't in the spread.", "200 °C": {"log10_of_the_rate_per_s": {"ωB97M-V": -13.4, "PBE0-D3(BJ)": -15.7, "r²SCAN-D4": -15.7, "ωB97M(2)": -16.5, "CCSD(T)": -15.9}, "spread_across_methods_in_powers_of_ten": 3.1, "in_ωB97M-V": {"set_by": "the products' parting", "ΔH_kJ_per_mol": 279, "log10_of_the_prefactor_of_exp(−ΔH/RT)_per_s": 17.5}}, "300 °C": {"log10_of_the_rate_per_s": {"ωB97M-V": -8.0, "PBE0-D3(BJ)": -9.9, "r²SCAN-D4": -9.9, "ωB97M(2)": -10.5, "CCSD(T)": -10.0}, "spread_across_methods_in_powers_of_ten": 2.6, "in_ωB97M-V": {"set_by": "the products' parting", "ΔH_kJ_per_mol": 279, "log10_of_the_prefactor_of_exp(−ΔH/RT)_per_s": 17.5}}, "400 °C": {"log10_of_the_rate_per_s": {"ωB97M-V": -4.2, "PBE0-D3(BJ)": -5.8, "r²SCAN-D4": -5.8, "ωB97M(2)": -6.4, "CCSD(T)": -5.9}, "spread_across_methods_in_powers_of_ten": 2.2, "in_ωB97M-V": {"set_by": "the products' parting", "ΔH_kJ_per_mol": 279, "log10_of_the_prefactor_of_exp(−ΔH/RT)_per_s": 17.5}}}, "species": [{"species": "TaI4", "name": "tantalum tetraiodide", "formula": "I4Ta", "spin": "doublet", "⟨S²⟩_in_ωB97M-V": 0.755, "starts_relaxed": {"by the learned potential": 16, "by DFT, until clearly higher": 5}, "in_PBE0-D3(BJ)": {"bonds_to_the_centre": [{"ligand": "I", "count": 4, "distances_Å": {"Ta–I": 2.613}, "bond_order": 1.16, "relaxed_force_constant_N_per_m": 195, "ligand's_intrinsic_charge_e": -0.18}], "angles_degrees": {"I–Ta–I": [107, 115]}, "centre's_charge_e": {"intrinsic": 0.71, "Bader": 1.71}, "centre's_intrinsic_spin_population": 0.93, "dipole_moment_D": 0.0, "highest_filled_level_eV": -5.52, "orbital_gap_eV": 2.07, "zero_point_energy_kJ_per_mol": 6.5, "entropy_at_298_K_J_per_mol_K": 441, "strongest_harmonic_infrared_bands_[cm⁻¹,km/mol]": [[215, 32], [228, 61]], "atoms_Å": "Ta 0.000 0.000 0.000; I -0.088 2.071 -1.591; I -1.358 0.267 2.216; I 2.501 -0.335 0.678; I -1.053 -2.004 -1.304"}}, {"species": "TaI3", "name": "tantalum triiodide", "formula": "I3Ta", "spin": "triplet", "⟨S²⟩_in_ωB97M-V": 2.009, "spins_tried": ["singlet", "triplet"], "electronic_energies_of_other_low_spins_over_this_one_kJ_per_mol": {"broken-symmetry singlet (a mixture of spins, with ⟨S²⟩ = 0.77 in ωB97M-V)": {"ωB97M-V": 11.9, "PBE0-D3(BJ)": 19.5, "r²SCAN-D4": 11.2, "ωB97M(2)": 13.9}}, "starts_relaxed": {"by the learned potential": 34, "by DFT, until clearly higher": 10}, "in_PBE0-D3(BJ)": {"bonds_to_the_centre": [{"ligand": "I", "count": 1, "distances_Å": {"Ta–I": 2.602}, "bond_order": 1.16, "relaxed_force_constant_N_per_m": 197, "ligand's_intrinsic_charge_e": -0.2}, {"ligand": "I", "count": 2, "distances_Å": {"Ta–I": 2.622}, "bond_order": 1.11, "relaxed_force_constant_N_per_m": 153, "ligand's_intrinsic_charge_e": -0.24}], "angles_degrees": {"I–Ta–I": [111, 124]}, "centre's_charge_e": {"intrinsic": 0.68, "Bader": 1.42}, "centre's_intrinsic_spin_population": 2.06, "dipole_moment_D": 1.05, "highest_filled_level_eV": -5.64, "orbital_gap_eV": 2.37, "zero_point_energy_kJ_per_mol": 4.2, "entropy_at_298_K_J_per_mol_K": 410, "strongest_harmonic_infrared_bands_[cm⁻¹,km/mol]": [[199, 86], [236, 35]], "atoms_Å": "Ta 0.000 0.000 0.000; I 1.239 -1.534 -1.697; I -0.068 2.618 -0.140; I -1.343 -0.875 2.075"}}, {"species": "I", "name": "iodine atom", "formula": "I", "smiles": "[I]", "spin": "doublet", "⟨S²⟩_in_ωB97M-V": 0.753}], "run_times": ["search over shapes, conformers and spins, with the learned potential OrbMol-v2, 2 runs (4 to 5 atoms): 17 to 20 s each on 4 vCPUs (AMD EPYC).", "PBE0-D3(BJ) relaxations and vibrations, in the DFT code, 2 runs (4 to 5 atoms): 3,646 to 4,248 s each on 8 vCPUs (AMD EPYC).", "single points in four functionals, with PBE0's charges and bond orders, in the DFT code, 3 runs (4 to 5 atoms): 213 to 608 s each on 8 vCPUs (AMD EPYC).", "PBE0-D3(BJ) relaxations and vibrations, in the DFT code (1 atoms): 6 s on 4 vCPUs (AMD EPYC).", "single points in four functionals, with PBE0's charges and bond orders, in the DFT code (1 atoms): 7 s on 4 vCPUs (AMD EPYC).", "PBE0 single points without and with spin–orbit coupling, in the DFT code (5 atoms): 146 s on 8 vCPUs (AMD EPYC).", "CCSD(T) in a triple-zeta basis, and MP2 in a quadruple-zeta one, in the DFT code, in which at least one calculation stopped for want of memory (5 atoms): 461 s on 16 vCPUs (AMD EPYC).", "CCSD(T) in a triple-zeta basis, and MP2 in a quadruple-zeta one, in the DFT code (5 atoms): 1,414 s on 32 vCPUs (AMD EPYC).", "PBE0 single points without and with spin–orbit coupling, in the DFT code, 2 runs (1 to 4 atoms): 4 to 82 s each on 4 vCPUs (AMD EPYC).", "CCSD(T) in a triple-zeta basis, and MP2 in a quadruple-zeta one, in the DFT code (4 atoms): 594 s on 16 vCPUs (AMD EPYC).", "CCSD(T) in a triple-zeta basis, and MP2 in a quadruple-zeta one, in the DFT code (1 atoms): 5 s on 4 vCPUs (AMD EPYC).", "PBE0-D3(BJ) single points of the two unrelaxed fragments, in the DFT code (4 atoms): 88 s on 4 vCPUs (AMD EPYC)."]}